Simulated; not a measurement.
{"formula": "K2La2Ti3O10", "space_group": "I4/mmm", "property": "electronic permittivity and Born charges", "method": {"name": "HSE06 perturbation theory, with the ions held, on the structure from r²SCAN", "program": "dft", "known_error": "In our tests of HSE06 on 19 crystals without moments, the electronic permittivity was typically 2% from the measured one, and at worst 35% too low."}, "notes": ["The indices and the reflectance, at normal incidence, hold well below the gap and above the vibrations, and the polarisability is by Clausius and Mossotti's relation. A single permittivity is a mean over directions, and the single index and the reflectance follow from the mean electronic permittivity. The principal indices are listed lowest first, and the birefringence is their spread.", "Tensors have x along a and y in the plane of a and b, and a Born tensor is that of the atom at its site's listed position, with a row for each direction of the field. An element's sites are numbered in the structure's order.", "The structure's stability wasn't tested in HSE06.", "The remaining notes are on the crystal's structure and ground state.", "The gap in r²SCAN is typically 20 to 30% too narrow, by our tests."], "values": {"electronic_permittivity": 4.24, "refractive_index": 2.06, "principal_refractive_indices": [1.983, 2.095, 2.095], "birefringence": 0.112, "reflectance_below_the_gap": 0.12, "electronic_polarisability_Å3_per_formula_unit": 27.7, "electronic_permittivity_tensor": [[4.39, 0, 0], [0, 4.39, 0], [0, 0, 3.93]], "born_charges_e": [{"site": "K", "mean": 1.32, "tensor": [[1.15, 0, 0], [0, 1.15, 0], [0, 0, 1.65]]}, {"site": "La", "mean": 3.95, "tensor": [[4.33, 0, 0], [0, 4.33, 0], [0, 0, 3.18]]}, {"site": "Ti1", "mean": 5.79, "tensor": [[6.4, 0, 0], [0, 6.4, 0], [0, 0, 4.57]]}, {"site": "Ti2", "mean": 5.01, "tensor": [[5.29, 0, 0], [0, 5.29, 0], [0, 0, 4.45]]}, {"site": "O1", "mean": -2.94, "tensor": [[-2.11, 0, 0], [0, -5.19, 0], [0, 0, -1.53]]}, {"site": "O2", "mean": -2.68, "tensor": [[-2.43, 0, 0], [0, -2.43, 0], [0, 0, -3.17]]}, {"site": "O3", "mean": -2.13, "tensor": [[-1.32, 0, 0], [0, -1.32, 0], [0, 0, -3.74]]}, {"site": "O4", "mean": -2.71, "tensor": [[-2.21, 0, 0], [0, -4.36, 0], [0, 0, -1.57]]}]}, "structure": {"cell": {"a": 3.881, "c": 29.713}, "sites": [["K", "4e", 0, 0, 0.2922], ["La", "4e", 0, 0, 0.4282], ["Ti", "2a", 0, 0, 0], ["Ti", "4e", 0, 0, 0.1408], ["O", "4c", 0, 0.5, 0], ["O", "4e", 0, 0, 0.0645], ["O", "4e", 0, 0, 0.1995], ["O", "8g", 0, 0.5, 0.1275]], "relaxed_in": "r²SCAN", "starting_structure": "a calculated one from the Materials Project"}, "ground_state": {"method": "r²SCAN", "program": "dft", "energy_above_hull_meV_per_atom": 0, "magnetic_order": "none"}, "run_times": {"this_property": ["HSE06 single point (17 atoms, 25 k-points): 16 s on 16 vCPUs (Intel Xeon).", "HSE06 DFPT permittivity and Born charges with their ground state (17 atoms, 25 k-points, further k-points of its own for the field's response): 59 s on 16 vCPUs (AMD EPYC).", "Together these used 20 vCPU-minutes."]}}